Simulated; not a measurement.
{"formula": "Cs2TlIrBr6", "space_group": "Fm-3m", "property": "electric field gradients and quadrupole couplings", "method": {"name": "r²SCAN+rVV10", "program": "dft", "known_error": "In our tests on 74 crystals, 83 quadrupole couplings of various elements lay typically 10% from the measured ones, and within 25% four times in five, though small ones can be far off."}, "notes": ["The gradients are for atoms at rest. Vzz is the tensor's principal value of largest size. A coupling is the size of eQVzz/h, for the isotope's tabulated quadrupole moment Q (Stone, IAEA, INDC(NDS)-0833, 2021).", "Spin–orbit coupling is left out, which can move the gradients at and beside Tl and Ir. In our tests it moved some heavy elements' by next to nothing, and Bi's in Bi₂Se₃ by over half.", "The remaining notes are on the crystal's structure and ground state.", "In our tests on compounds of Rh, Ir, Pd, Pt or Au with oxygen or a halogen, the gap in r²SCAN+rVV10 was typically 30 to 50% narrower than HSE06's, which may itself be too wide.", "With spin–orbit coupling a gap in r²SCAN+rVV10 is usually too narrow, so it needn't be nearer the real one than the gap without."], "structure": {"cell": {"a": 11.093}, "sites": [["Cs", "8c", 0.25, 0.25, 0.25], ["Tl", "4a", 0, 0, 0], ["Ir", "4b", 0.5, 0.5, 0.5], ["Br", "24e", 0.2749, 0, 0]], "relaxed_in": "r²SCAN+rVV10", "starting_structure": "a calculated one from the Open Quantum Materials Database"}, "values": {"sites": {"Cs": {"Vzz_1e21_V_per_m2": 0.0}, "Tl": {"Vzz_1e21_V_per_m2": 0.0}, "Ir": {"Vzz_1e21_V_per_m2": 0.0}, "Br": {"Vzz_1e21_V_per_m2": 41.7, "asymmetry": 0.0, "Vzz_axis": "along ⟨100⟩ (towards a neighbouring Ir)", "isotope": "79Br", "quadrupole_coupling_size_MHz": 311, "highest_NQR_line_MHz": 156}}}, "ground_state": {"method": "r²SCAN+rVV10", "program": "dft", "energy_above_hull_meV_per_atom": 14, "magnetic_order": "none"}, "notes_on_the_results": {"notes": ["Among the atoms of Br, Vzz lies along 3 different directions.", "By Löwdin's projections, Br's p orbital along the axis of Vzz holds 1.54 electrons, and the two across it 1.89 each on average. These counts move charge from anions to cations, so they compare only between sites with like neighbours, and to about 0.03 electron. In our tests such counts followed large changes of a gradient, but not always those of about 10%."]}, "run_times": {"this_property": ["r²SCAN+rVV10 single point with electric field gradients (10 atoms, 5×5×5 k-mesh): 9 s on 4 vCPUs (AMD EPYC).", "r²SCAN+rVV10 single point (10 atoms, 5×5×5 k-mesh): 10 s on 4 vCPUs (AMD EPYC).", "Together these used 76 vCPU-seconds."]}}